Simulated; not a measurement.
{"step": "SiH3OC(CH3)(CHC(CH3)(O))* → SiH2OC(CH3)(CHC(CH3)(O))* + H*", "face": "Mo(321)", "about": "Part of a network of reactions for the thermal atomic layer deposition of Mo on itself. The slab was cut from the crystal at rev-vdW-DF2's lattice (a = 3.149 Å), and is 8.2 Å thick, with its lowest 45% of atoms held. It has narrow (110) terraces, between close-packed steps. In rev-vdW-DF2's tests of this slab with Cl, CO and an adatom, a finer k-mesh than the energies' moved an energy of adsorption by up to 0.02 eV (0.9%), a wider cell (where the site was the same) by 0.010 eV (0.5%), and more held layers by 0.007 eV (0.4%), where the percentages are of those energies' mean size.", "method": "Plane-wave PAW DFT in our DFT code. rev-vdW-DF2 made the structures and vibrations, from starts that learned potentials proposed, and r²SCAN+rVV10, optB88-vdW and RPBE are single points on those structures. optB88-vdW is close kin to rev-vdW-DF2, so their agreement shows little, and RPBE has no dispersion, so it binds large fragments too weakly. A star marks what is adsorbed. Each fragment is alone in its cell on a clean face, where a film that grows is crowded and rough. Energies are electronic, with no zero-point energy unless they say so. The slab is Mo66, with its lowest 30 atoms held, in a cell of 1.11 nm² by 25 Å, with a dipole correction. Its k-mesh is 2×2 shifted for structures and 3×3 for energies, which are extrapolated from a Gaussian smearing of 0.2 eV. Each energy had a search for lower electronic states. rev-vdW-DF2's also tested for a magnet, and the other methods have spin only where it found one. Wavenumbers are with the slab held still, so by the reduced mass the stretch of a bond to one of its atoms is too low, by up to about half where that atom is much the lighter. Reactants and products are each at their lowest found, and apart, from runs that aren't among those timed here. For a metal complex that any cycle doses, a whole silane, H2, O2, O3 and N2O, that is only among the forms in which it lands from the gas. Free molecules and solids were relaxed in rev-vdW-DF2 too, in cells and meshes of their own, and each method has one cutoff for them and the slab. Atoms count as bonded within 1.22 times the sum of their covalent radii plus 0.1 Å, and hollows of different stacking aren't told apart.", "search": "The learned potential PET-MAD began 18 scans and 40 guesses with the bonds half made, and refined the lowest, which it also tried at 24 other places. Another learned potential climbed from 32 copies of the lowest tops. DFT tried 4 of the lowest paths, and a lower one may exist. Moves between sites and conformers are taken to be faster than the step. One calculator jumped between all these structures, which is the likely cause of any warning on its trajectory's energy.", "known_errors": ["Against 15 barriers of small molecules on Ru, Rh, Ir and NiAl, derived from measurements (three are those of functionals that match molecular beams, one of them RPBE), the mean absolute error was 0.41 eV (46% of the mean size) in rev-vdW-DF2, 0.50 (55%) in r²SCAN+rVV10, 0.35 (39%) in optB88-vdW and 0.16 (18%) in RPBE. On average rev-vdW-DF2 put the 7 from the gas 0.56 eV (77%) too low, the 5 splittings on the surface 0.29 eV (31%) too low and the 3 recombinations 0.28 eV (22%) too high. In rev-vdW-DF2, 29 differences between them of over 0.2 eV (0.87 on average) were 58% off, and 86% had the right sign. So rev-vdW-DF2 missed our pass mark (0.2 eV and 25%, with differences under 50% off and 85% right in sign). RPBE met it. Trends between faces are barely tested. No measured case had a halogen, a precursor or a large ligand, or was on Mo or a silicide.", "A random 162 steps were searched again on PET-MAD alone, about three times as hard and from another seed. In rev-vdW-DF2 its top was over 0.1 eV lower (about 14% of a typical barrier) in 24, and that much higher in 11. Only 10 of the lower ones were converged saddles that lead to the products, and those were at most 0.5 eV lower.", "As a test of the program alone, VASP made r²SCAN+rVV10 single points on the same structures for 1099 steps of smaller fragments without spin. Its barriers differed from our DFT code's by a mean 0.004 eV (0.6% of their mean size), and by at most 0.03."], "outcome": "The top is a saddle that was converged on DFT's forces, with a negative curvature along its mode. DFT relaxations from its two sides gave the structures before and after it. Those could stop at 0.05 eV/Å, so either may be a shelf and no true minimum.", "top_above_the_reactants_eV": {"rev-vdW-DF2": 0.19, "r²SCAN+rVV10": 0.22, "optB88-vdW": 0.27, "RPBE": 0.73, "range": "0.54 eV, 153% of their mean size (0.08 eV without RPBE)"}, "top_above_the_free_molecule_eV": {"rev-vdW-DF2": -4.04, "r²SCAN+rVV10": -4.57, "optB88-vdW": -3.77, "RPBE": -1.8, "range": "2.77 eV, 78% of their mean size (0.80 eV without RPBE)", "signs": "agree"}, "reaction_energy_eV": {"rev-vdW-DF2": -1.37, "r²SCAN+rVV10": -1.53, "optB88-vdW": -1.19, "RPBE": -0.82, "range": "0.71 eV, 58% of their mean size (0.34 eV without RPBE)", "signs": "agree"}, "rates": {"about": "By transition-state theory, at kT/h over the highest in free energy of the top and the two sides, with no tunnelling, diffusion or count of equivalent paths. Where two fragments meet, a constant is per site, and is to be multiplied by both coverages. The adsorbate's atoms vibrate harmonically on a rigid slab, with imaginary modes and those under 50 cm⁻¹ raised to that, which understates the entropy of what is loosely bound.", "°C": [200, 300, 400], "forward": {"rev-vdW-DF2_zero_point_change_to_the_top_eV": -0.12, "rev-vdW-DF2_prefactor_over_the_top_at_300_°C_per_s": "3.7e+12", "log10_rate_constant_per_s": {"rev-vdW-DF2": [11.8, 12.0, 12.1], "r²SCAN+rVV10": [11.5, 11.8, 11.9], "optB88-vdW": [10.9, 11.3, 11.5], "RPBE": [6.0, 7.2, 8.1], "range": [5.8, 4.8, 4.0], "range_without_RPBE": [0.9, 0.7, 0.6]}}, "backward": {"rev-vdW-DF2_zero_point_change_to_the_top_eV": -0.03, "rev-vdW-DF2_prefactor_over_the_top_at_300_°C_per_s": "1.2e+13", "log10_rate_constant_per_s": {"rev-vdW-DF2": [-3.3, -0.4, 1.7], "r²SCAN+rVV10": [-5.2, -2.0, 0.3], "optB88-vdW": [-2.3, 0.5, 2.4], "RPBE": [-3.2, -0.3, 1.8], "range": [2.9, 2.5, 2.1], "range_without_RPBE": [2.9, 2.5, 2.1]}}, "from_the_gas": {"about": "Of an ideal gas that is trapped at every collision, and then either leaves or takes this step, on 15 sites a nm².", "collisions_per_site_and_s_at_10_Pa": [7100.0, 6400.0, 5900.0], "log10_chance_per_collision": {"rev-vdW-DF2": [0.0, 0.0, 0.0], "r²SCAN+rVV10": [0.0, 0.0, 0.0], "optB88-vdW": [0.0, 0.0, 0.0], "RPBE": [0.0, 0.0, 0.0], "range": [0.0, 0.0, 0.0], "range_without_RPBE": [0.0, 0.0, 0.0]}}}, "in_rev-vdW-DF2": {"apart": {"SiH3OC(CH3)(CHC(CH3)(O))*": "C to 2 Mo; O to 1 Mo; C to 1 Mo; Si to 4 Mo; H to 1 Mo (×3)", "SiH2OC(CH3)(CHC(CH3)(O))*": "C to 2 Mo; O to 2 Mo; C to 3 Mo; H to 1 Mo (×3); C to 1 Mo; Si to 6 Mo", "H*": "H to 2 Mo"}, "along_the_path": {"before": {"eV_against_the_top_on_the_structures_mesh": 0.0, "parting_Si15–H17_Å": 1.69, "bonded": "C to 1 Mo (×2); O to 3 Mo; C to 2 Mo; Si to 3 Mo; H to 1 Mo (×2); H to 3 Mo"}, "top": {"eV_against_the_top_on_the_structures_mesh": 0.0, "parting_Si15–H17_Å": 1.8, "bonded": "C to 1 Mo (×2); O to 3 Mo; C to 2 Mo; Si to 3 Mo; H to 1 Mo; H to 3 Mo"}, "after": {"eV_against_the_top_on_the_structures_mesh": -0.38, "parting_Si15–H17_Å": 3.12, "bonded": "C to 1 Mo (×2); O to 3 Mo; C to 2 Mo; Si to 3 Mo; H to 1 Mo; H to 2 Mo; H to 3 Mo"}}, "at_the_top": {"bonds_to_the_slab_Å": {"C5–Mo(s)": [2.34], "O6–Mo(s)": [2.17, 2.2, 2.27], "C7–Mo(s)": [2.34, 2.39], "C9–Mo(s)": [2.17], "Si15–Mo(s)": [2.49, 2.6, 2.81], "H17–Mo(s)": [1.9], "H18–Mo(s)": [1.89, 1.93, 2.01]}, "own_bonds_Å": {"C1–C5": 1.51, "C5–O6": 1.44, "C5–C7": 1.46, "C7–C9": 1.5, "C9–C10": 1.52, "C9–O14": 1.44, "O14–Si15": 1.68, "Si15–H16": 1.57, "Si15–H17": 1.8, "Si15–H18": 1.88}, "bader_charge_e": -2.07, "bader_charges_e": {"C1": 0.02, "C5": 0.26, "O6": -1.12, "C7": -0.3, "C9": 0.22, "C10": 0.03, "O14": -1.3, "Si15": 1.66}, "work_function_eV": {"clean": 4.45, "with_it": 4.17}, "d_band_centre_of_the_bonded_atoms_when_clean_eV": -0.19, "largest_move_of_a_slab_atom_Å": 0.23, "wavenumbers_cm-1": "283i 112 119 130 156 174 210 213 239 251 254 283 303 320 363 419 430 458 497 540 596 648 663 721 738 774 799 835 894 975 982 1002 1020 1077 1114 1134 1197 1303 1315 1343 1347 1356 1403 1407 1419 1427 1704 2868 2893 2922 2926 2975 2999 3003", "structure_Å": "C1 0.00 0.00 2.25; H2 0.03 0.88 2.92; H3 -0.11 -0.90 2.86; H4 0.97 -0.07 1.71; C5 -1.16 0.13 1.29; O6 -0.97 1.23 0.38; C7 -2.50 -0.11 1.80; H8 -2.49 -0.91 2.57; C9 -3.64 0.84 2.04; C10 -4.55 0.40 3.18; H11 -4.84 -0.65 3.08; H12 -4.03 0.54 4.15; H13 -5.47 1.01 3.19; O14 -3.31 2.23 2.15; Si15 -4.24 3.10 1.05; H16 -3.91 4.60 1.37; H17 -6.00 3.12 1.44; H18 -2.74 3.24 -0.08; Mo(s) -1.97 -1.72 0.12; Mo(s) -2.05 0.73 -1.47; Mo(s) -0.95 3.24 -0.67; Mo(s) 0.91 1.25 -0.71; Mo(s) -4.11 -0.05 0.11; Mo(s) -4.03 2.62 -1.49; Mo(s) -3.09 5.07 -0.61; Mo(s) -6.14 1.88 0.01"}}, "doubts": ["Some of these results are doubtful; see the notes after them."], "notes_on_the_results": {"doubts": ["On PET-MAD the molecule broke as it landed in 79 of 112 tries, so it probably also has a faster way to split than this one."]}, "run_times": ["a search for a fragment's poses with the learned potential PET-MAD (84 atoms): 1,341 s on 16 vCPUs (Intel Xeon).", "a search for a step's saddles with the learned potential PET-MAD (84 atoms): 860 s on 16 vCPUs (Intel Xeon).", "rev-vdW-DF2 search for a saddle and its ends in our DFT code, with the learned potential PET-MAD choosing the steps, 2 runs (84 atoms): 393 to 994 s each on 16 vCPUs (AMD EPYC).", "rev-vdW-DF2 relaxation of a slab in our DFT code (66 atoms): 29 s on 16 vCPUs (AMD EPYC).", "rev-vdW-DF2 single point on a slab in our DFT code, with a search for lower electronic states, 3 runs (66 to 84 atoms): 16 to 333 s each on 16 vCPUs (AMD EPYC).", "r²SCAN+rVV10 single point on a slab in our DFT code, with a search for lower electronic states, 2 runs (66 to 84 atoms): 117 to 271 s each on 16 vCPUs (AMD EPYC, Intel Xeon).", "optB88-vdW single point on a slab in our DFT code, with a search for lower electronic states, 2 runs (66 to 84 atoms): 36 to 58 s each on 16 vCPUs (AMD EPYC).", "RPBE single point on a slab in our DFT code, with a search for lower electronic states, 2 runs (66 to 84 atoms): 34 to 68 s each on 16 vCPUs (AMD EPYC, Intel Xeon).", "searches for saddles and their ends with a learned potential, and not DFT (84 atoms): 27 s on one shared H100.", "rev-vdW-DF2 force constants of an adsorbate by finite differences in our DFT code, 3 runs (84 atoms): 699 to 1,648 s each on 16 vCPUs (AMD EPYC, Intel Xeon)."]}